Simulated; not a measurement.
{"formula": "V5O12", "space_group": "C2", "property": "electric field gradients and quadrupole couplings", "method": {"name": "r²SCAN+U (U = 1 eV on V)", "program": "dft", "known_error": "In our tests on 74 crystals, none a known magnet or with a U, 83 quadrupole couplings lay typically 10% from the measured ones, but small ones can be far off, and in four salts with nearly degenerate d orbitals Fe's Mössbauer splittings were mostly 1.6 to 3 times too large."}, "notes": ["The gradients are for atoms at rest. Vzz is the tensor's principal value of largest size. A coupling is the size of eQVzz/h, for the isotope's tabulated quadrupole moment Q (Stone, IAEA, INDC(NDS)-0833, 2021). A site's number counts its element's sites in the structure's order.", "The gradients are those of the magnetic state, whose order, uneven filling of the orbitals or slight distortion can give a site a gradient or an asymmetry that the structure's symmetry forbids. Where it makes a site's atoms differ, the largest is given. An NQR line leaves out the hyperfine field of that order, which would split it.", "The remaining notes are on the crystal's structure and ground state.", "r²SCAN+U can choose the wrong magnetic order, or give one to a crystal that really has none.", "A U can give moments to a compound with one d electron that really has none, as it does the metal SrVO₃, and VO₂, whose ions really pair."], "caution": "Some of these results are doubtful; see the notes after them.", "values": {"sites": {"V1": {"Vzz_1e21_V_per_m2": 1.57, "asymmetry": 0.94, "Vzz_axis": "at 14° to its shortest bond (to O)", "isotope": "51V", "quadrupole_coupling_size_MHz": 1.98, "highest_NQR_line_MHz": 0.384}, "V2": {"Vzz_1e21_V_per_m2": -2.95, "asymmetry": 0.95, "Vzz_axis": "at 42° to its shortest bond (to O)", "isotope": "51V", "quadrupole_coupling_size_MHz": 3.71, "highest_NQR_line_MHz": 0.719}, "V3": {"Vzz_1e21_V_per_m2": 4.27, "asymmetry": 0.27, "Vzz_axis": "at 85° to its shortest bond (to O)", "isotope": "51V", "quadrupole_coupling_size_MHz": 5.36, "highest_NQR_line_MHz": 1.14}, "O1": {"Vzz_1e21_V_per_m2": -3.45, "asymmetry": 0.69, "isotope": "17O", "quadrupole_coupling_size_MHz": 2.14, "highest_NQR_line_MHz": 0.595}, "O2": {"Vzz_1e21_V_per_m2": 3.33, "asymmetry": 0.74, "isotope": "17O", "quadrupole_coupling_size_MHz": 2.06, "highest_NQR_line_MHz": 0.57}, "O3": {"Vzz_1e21_V_per_m2": 3.98, "asymmetry": 0.48, "isotope": "17O", "quadrupole_coupling_size_MHz": 2.46, "highest_NQR_line_MHz": 0.71}, "O4": {"Vzz_1e21_V_per_m2": 4.14, "asymmetry": 0.53, "isotope": "17O", "quadrupole_coupling_size_MHz": 2.56, "highest_NQR_line_MHz": 0.732}, "O5": {"Vzz_1e21_V_per_m2": 4.22, "asymmetry": 0.54, "isotope": "17O", "quadrupole_coupling_size_MHz": 2.61, "highest_NQR_line_MHz": 0.746}, "O6": {"Vzz_1e21_V_per_m2": 0.85, "asymmetry": 0.33, "isotope": "17O", "quadrupole_coupling_size_MHz": 0.527, "highest_NQR_line_MHz": 0.155}}}, "structure": {"cell": {"a": 10.032, "b": 8.586, "c": 5.86, "beta": 110.25}, "sites": [["V", "2a", 0, 0, 0], ["V", "4c", 0.2001, 0.6615, 0.9807], ["V", "4c", 0.2191, 0.4819, 0.5066], ["O", "4c", 0.0999, 0.9939, 0.3267], ["O", "4c", 0.1244, 0.1659, 0.9512], ["O", "4c", 0.1329, 0.567, 0.6968], ["O", "4c", 0.1332, 0.8423, 0.9565], ["O", "4c", 0.1575, 0.5576, 0.2036], ["O", "4c", 0.1818, 0.302, 0.4836]], "relaxed_in": "r²SCAN+U (U = 1 eV on V)", "starting_structure": "a calculated one from the Alexandria database"}, "ground_state": {"method": "r²SCAN+U", "program": "dft", "energy_above_hull_meV_per_atom": 48, "magnetic_order": "antiferromagnetic"}, "notes_on_the_results": {"notes": ["By Löwdin's projections, V1's d orbitals hold 3.09 electrons, and dxy + dx²−y² − (dxz + dyz)/2 − dz² is +0.49, with z along the axis of Vzz; V2's d orbitals hold 3.21 electrons, and dxy + dx²−y² − (dxz + dyz)/2 − dz² is −0.15, with z along the axis of Vzz; V3's d orbitals hold 3.21 electrons, and dxy + dx²−y² − (dxz + dyz)/2 − dz² is +0.20, with z along the axis of Vzz. These counts move charge from anions to cations, so they compare only between sites with like neighbours, and to about 0.03 electron. A positive imbalance makes Vzz more positive, but uneven p orbitals, which aren't counted, often outweigh it.", "Where the asymmetry is near 1, Vzz's sign and axis say little.", "The remaining notes are on the crystal's structure and ground state.", "Another structure of this formula, one from the Materials Project in space group P2_1/c, lies 21 meV per atom below the crystal.", "The electrons with a U may settle in several states, and this is the lowest that a search found in this cell."]}, "run_times": {"this_property": ["r²SCAN+U single point with electric field gradients (34 atoms, 90 k-points, spin-polarised): 1.7 min on 16 vCPUs (AMD EPYC).", "r²SCAN+U single point (34 atoms, 90 k-points, spin-polarised): 2.1 min on 16 vCPUs (AMD EPYC).", "Together these used 62 vCPU-minutes."]}}